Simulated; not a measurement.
{"formula": "SrZn3Sb3", "space_group": "R-3", "property": "plasma frequency and Fermi velocity", "method": {"name": "r²SCAN+rVV10", "program": "The DFT code and BoltzTraP2 26.3.1", "known_error": "In our tests on 28 metals, its plasma frequencies missed the measured ones by 13% in the median and were mostly too high, most of all in the magnets Fe and FeSn, at 1.7 and 2.6 times the measured."}, "notes": ["BoltzTraP2 interpolated the bands from 270 irreducible k-points. The sums over the Fermi surface are at 300 K, without spin–orbit coupling. The plasma frequency is Drude's, unscreened. All electrons are taken to have one mean free path λ, which isn't calculated. Correlations that make electrons heavier are left out."], "structure": {"cell": {"a": 7.494, "c": 23.733}, "sites": [["Sr", "6c", 0, 0, 0.1661], ["Zn", "18f", 0.0011, 0.3463, 0.6297], ["Sb", "18f", 0.0013, 0.3202, 0.411]], "relaxed_in": "r²SCAN+rVV10", "starting_structure": "a calculated one from the Alexandria database"}, "values": {"plasma_frequency_eV": 2.62, "rms_fermi_velocity_1e5_m_per_s": 4.83, "resistivity_times_mean_free_path_1e-16_ohm_m2": 39.0, "lowest_plasma_frequency_eV": 1.67, "highest_plasma_frequency_eV": 2.98, "resistivity_times_mean_free_path_along_best_axis_1e-16_ohm_m2": 29.5, "resistivity_times_mean_free_path_along_worst_axis_1e-16_ohm_m2": 109}, "ground_state": {"method": "r²SCAN+rVV10", "program": "dft", "energy_above_hull_meV_per_atom": 71, "magnetic_order": "none"}, "notes_on_the_results": {"notes": ["The plasma frequency is 2.98 eV in the ab plane and 1.67 along c, with a root mean square of 2.62. On their own k-mesh, these sums have 0.31 states per eV and atom at the Fermi level.", "The resistivity times λ is 29.5 × 10⁻¹⁶ Ω m² in the ab plane and 109 along c, with a harmonic mean of 39.0."]}, "run_times": {"this_property": ["r²SCAN+rVV10 single point with band energies, 5 runs (14 atoms, 128 k-points): from 13 s (bands at 112 k-points) to 57 s (bands at 320 k-points) on 16 vCPUs, summing to 2.1 min.", "BoltzTraP2, band interpolation and Boltzmann transport, 3 runs (14 atoms, 5 bands): from 2 s (36 irreducible k-points) to 4 s (270 irreducible k-points) on 4 vCPUs (AMD EPYC), summing to 9 s.", "Together these used 35 vCPU-minutes."]}}